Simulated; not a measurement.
{"title": "Bi in place of As, by its depth in InAs(110)", "sort": "surface segregation", "process": "epitaxy on InAs from the vapour, or its doping, pretreatment or contamination", "equation": "Bi (deep) + As (shallow) → Bi (shallow) + As (deep)", "surface": "InAs(110): unreconstructed, and the face of cleavage rather than the usual one of growth. It is clean.", "series": [{"series": "surface segregation, as the dopant changes (its sublattice: anion sites; crystal: InAs; face: (110); cover: none)", "what_changes": "the dopant", "here": "Bi"}, {"series": "surface segregation, as the crystal changes (dopant: Bi; its sublattice: anion sites; face: (110); cover: none)", "what_changes": "the crystal", "here": "InAs"}], "method": {"slab": "The slab has 9 atomic layers, and was built at the bulk's r²SCAN+rVV10 lattice constants. Its lowest layer is held, as is the underside's ending of H. The top's reconstruction and cover were chosen, and weren't tested against others. The dopant was relaxed from the lattice's sites. No other form, such as an interstitial, was searched for. For this record DFT relaxed all but the 24 held atoms of the slab's 120 (BiIn₅₄As₅₃H₁₂), in a periodic cell of 12.90 by 12.17 Å at 90° (1.57 nm²) that is 32.5 Å high.", "dft": "Plane-wave PAW DFT in our DFT code, with a cutoff of 510 eV (around which the plane waves fade out), a 2×2 mesh of k-points shifted from Γ by 0.5 and 0.5 of a step, Gaussian smearing of 0.02 eV and a dipole correction. Structures were converged on r²SCAN+rVV10's own forces, to 0.03 eV/Å unless a doubt says otherwise, by our optimiser, in which a learned potential only chooses the next point. Each energy is then a single point with a search for lower electronic states, magnetic ones included. The values in HSE06-D3(BJ), rev-vdW-DF2, RPBE and ωB97M-V are such single points on r²SCAN+rVV10's structures, and not those methods' own minima or saddles. RPBE has no dispersion term, so can put a state that dispersion binds, as it does a large adsorbed molecule, far too high.", "search": "Each slab was relaxed by DFT from the built lattice, with no search for rebuilt forms, so a lower form may exist."}, "known_errors": ["This sort of step missed our check against measurements. Against 6 measured segregation enthalpies on Si(001) and Ge(001), r²SCAN+rVV10 was off by 0.29 eV on average (53% of their mean size), and too low in 4. On the same structures the error was 0.30 eV (53%) in HSE06-D3(BJ), 0.26 eV (47%) in rev-vdW-DF2, 0.28 eV (51%) in RPBE. Of 9 differences over 0.3 eV between those cases, r²SCAN+rVV10 had the right sign in 8, and was off by 0.39 eV (72%) on average. The references are all one laboratory's, from growth that may not have reached equilibrium, and no compound was checked.", "On our structures, mostly of non-metals, VASP's single points repeated 133 of r²SCAN+rVV10's barriers to 0.008 eV on average (1% of their mean size), and 159 reaction energies to 0.012 eV (1%). A finer k-mesh moved such values by under 0.01 eV on average (under 1%), and by 0.17 eV at most.", "Segregation energies can depend more on the k-mesh than that average, where the dopant gives a carrier. A dopant can also give its carrier to the surface's own states, and its energy then needn't have levelled off by the deep reference's layer.", "Energies are electronic ones, extrapolated to no smearing, with no zero-point, thermal or entropy terms and no spin–orbit coupling. They hold for this slab and coverage, and the slab's size wasn't varied for this case."], "values": [{"quantity": "segregation energy to the top atomic layer", "definition": "The neutral slab's energy with the Bi atom there, less that with it in the sixth atomic layer, so it's negative where the shallower site is favoured. There is one Bi atom to 157 Å² of the face, so neither state is the dilute bulk's.", "eV": {"r²SCAN+rVV10": -0.69, "HSE06-D3(BJ)": -0.63, "rev-vdW-DF2": -0.67, "RPBE": -0.71, "ωB97M-V": -0.66}, "agreement": "The slab's 4 methods with dispersion agree on the sign, and span 0.06 eV, or 9% of r²SCAN+rVV10's value. RPBE, without dispersion, has the same sign as r²SCAN+rVV10."}, {"quantity": "segregation energy to the second atomic layer", "definition": "As for the value before, at this site.", "eV": {"r²SCAN+rVV10": -0.1, "HSE06-D3(BJ)": -0.07, "rev-vdW-DF2": -0.11, "RPBE": -0.1, "ωB97M-V": -0.07}, "agreement": "The slab's 4 methods with dispersion agree on the sign, and span 0.04 eV. RPBE, without dispersion, has the same sign as r²SCAN+rVV10."}, {"quantity": "segregation energy to the third atomic layer", "definition": "As for the value before, at this site.", "eV": {"r²SCAN+rVV10": -0.12, "HSE06-D3(BJ)": -0.11, "rev-vdW-DF2": -0.12, "RPBE": -0.13, "ωB97M-V": -0.12}, "agreement": "The slab's 4 methods with dispersion agree on the sign, and span 0.01 eV, or 8% of r²SCAN+rVV10's value. RPBE, without dispersion, has the same sign as r²SCAN+rVV10."}, {"quantity": "segregation energy to the fourth atomic layer", "definition": "As for the value before, at this site.", "eV": {"r²SCAN+rVV10": -0.02, "HSE06-D3(BJ)": -0.02, "rev-vdW-DF2": -0.02, "RPBE": -0.01, "ωB97M-V": -0.01}, "agreement": "The slab's 4 methods with dispersion agree on the sign, and span 0.01 eV."}], "states": {"about": "All of these are r²SCAN+rVV10's, unless a key names another method. An atom's number is its place in the cell, and a bonded neighbour is any atom within about 1.3 times the sum of the covalent radii, which at a saddle can be a mere contact. A slab's gap and edges are those of the whole thin slab at its k-points, surface states and underside included, so they aren't the material's own. Those points omit Γ, so they can overstate even the slab's gap, and serve only to compare states. The dipole is the whole cell's, and is positive where its positive end is on top.", "each": [{"state": "Bi in the top atomic layer", "formula": "BiIn₅₄As₅₃H₁₂", "forms_relaxed_by_dft": 1, "bonded_neighbours_Å": {"Bi4": "In7 2.85, In8 2.85, In16 2.93"}, "bader_charges_e": {"Bi4": -0.28}, "gap_eV": {"r²SCAN+rVV10": 1.57, "HSE06-D3(BJ)": 1.88}, "band_edges_from_the_vacuum_eV": {"r²SCAN+rVV10": {"highest_filled": -5.18, "lowest_empty": -3.61}, "HSE06-D3(BJ)": {"highest_filled": -5.31, "lowest_empty": -3.43}}, "dipole_e_Å": 0.17, "positions_Å": "Bi4 2.15 4.20 25.26; In7 -0.09 5.62 24.21; In8 4.39 5.62 24.21; In16 2.15 2.96 22.61"}, {"state": "Bi in the second atomic layer", "formula": "BiIn₅₄As₅₃H₁₂", "forms_relaxed_by_dft": 1, "bonded_neighbours_Å": {"Bi20": "In8 2.83, In22 2.84, In23 2.84, In32 2.86"}, "bader_charges_e": {"Bi20": -0.48}, "gap_eV": {"r²SCAN+rVV10": 1.54, "HSE06-D3(BJ)": 1.85}, "band_edges_from_the_vacuum_eV": {"r²SCAN+rVV10": {"highest_filled": -5.21, "lowest_empty": -3.67}, "HSE06-D3(BJ)": {"highest_filled": -5.34, "lowest_empty": -3.49}}, "dipole_e_Å": 0.12, "positions_Å": "In8 4.30 5.29 24.40; Bi20 4.30 7.49 22.61; In22 2.02 9.18 22.65; In23 6.59 9.18 22.65; In32 4.30 5.89 20.24"}, {"state": "Bi in the third atomic layer", "formula": "BiIn₅₄As₅₃H₁₂", "forms_relaxed_by_dft": 1, "bonded_neighbours_Å": {"Bi28": "In31 2.84, In40 2.84, In32 2.84, In16 2.88"}, "bader_charges_e": {"Bi28": -0.51}, "gap_eV": {"r²SCAN+rVV10": 1.52, "HSE06-D3(BJ)": 1.83}, "band_edges_from_the_vacuum_eV": {"r²SCAN+rVV10": {"highest_filled": -5.22, "lowest_empty": -3.7}, "HSE06-D3(BJ)": {"highest_filled": -5.35, "lowest_empty": -3.52}}, "dipole_e_Å": 0.1, "positions_Å": "In16 2.15 2.83 22.87; Bi28 2.15 4.38 20.45; In31 -0.12 6.07 20.31; In32 4.42 6.07 20.31; In40 2.15 2.84 18.07"}, {"state": "Bi in the fourth atomic layer", "formula": "BiIn₅₄As₅₃H₁₂", "forms_relaxed_by_dft": 1, "bonded_neighbours_Å": {"Bi44": "In32 2.82, In47 2.82, In46 2.82, In56 2.83"}, "bader_charges_e": {"Bi44": -0.49}, "gap_eV": {"r²SCAN+rVV10": 1.51, "HSE06-D3(BJ)": 1.82}, "band_edges_from_the_vacuum_eV": {"r²SCAN+rVV10": {"highest_filled": -5.21, "lowest_empty": -3.7}, "HSE06-D3(BJ)": {"highest_filled": -5.34, "lowest_empty": -3.52}}, "dipole_e_Å": 0.1, "positions_Å": "In32 4.30 5.86 20.49; Bi44 4.30 7.49 18.19; In46 2.01 9.14 18.22; In47 6.59 9.14 18.22; In56 4.30 5.85 15.89"}, {"state": "Bi in the sixth atomic layer", "formula": "BiIn₅₄As₅₃H₁₂", "forms_relaxed_by_dft": 1, "bonded_neighbours_Å": {"Bi68": "In80 2.82, In70 2.82, In71 2.82, In56 2.82"}, "bader_charges_e": {"Bi68": -0.5}, "gap_eV": {"r²SCAN+rVV10": 1.51, "HSE06-D3(BJ)": 1.82}, "band_edges_from_the_vacuum_eV": {"r²SCAN+rVV10": {"highest_filled": -5.21, "lowest_empty": -3.69}, "HSE06-D3(BJ)": {"highest_filled": -5.34, "lowest_empty": -3.52}}, "dipole_e_Å": 0.11, "positions_Å": "In56 4.30 5.85 16.23; Bi68 4.30 7.49 13.93; In70 2.01 9.14 13.88; In71 6.59 9.14 13.88; In80 4.30 5.86 11.64"}]}, "run_times": ["r²SCAN+rVV10 relaxation in our DFT code, with the learned potential PET-MAD choosing the steps, 5 runs (120 atoms): 180 to 251 s each on 16 vCPUs (AMD EPYC).", "r²SCAN+rVV10 single point in our DFT code, with a search for lower electronic states, 5 runs (120 atoms): 267 to 617 s each on 16 vCPUs (AMD EPYC, AMD EPYC 9755, Intel Xeon Platinum 8488C).", "rev-vdW-DF2 single point in our DFT code, with a search for lower electronic states, 5 runs (120 atoms): 181 to 359 s each on 16 vCPUs (AMD EPYC, AMD EPYC 9755, Intel Xeon 6975P-C).", "RPBE single point in our DFT code, with a search for lower electronic states, 5 runs (120 atoms): 243 to 331 s each on 16 vCPUs (AMD EPYC 9755, Intel Xeon 6975P-C).", "HSE06-D3(BJ) single point in our DFT code, with a search for lower electronic states, 5 runs (120 atoms): 40 to 47 s each on one H100.", "ωB97M-V single point in our DFT code, with a search for lower electronic states, 5 runs (120 atoms): 129 to 137 s each on one H100."]}